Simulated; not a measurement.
{"formula": "SrCa3O4", "space_group": "Pm-3m", "property": "quasiparticle band gap", "method": {"name": "G₀W₀ from r²SCAN, without phonons or spin–orbit coupling, but for the values that name the coupling", "program": "dft", "known_error": "In our tests on 25 oxides such as SnO₂, CaO and LaAlO₃, G₀W₀ from r²SCAN missed 12 measured band gaps by 0.4 eV on average, either way, and lay 0.3 above 13 edges of absorption."}, "notes": ["For the gap with spin–orbit coupling, each band edge is moved as the coupling moves it in r²SCAN.", "Excitons absorb light below this gap: by some tens of meV in a covalent semiconductor, by up to several tenths of an eV in an oxide, and by 1 to 4 eV where molecular ions or separate groups, such as NO₂⁻ or VO₄³⁻, hold them.", "The DFT code gives the quasiparticle levels, and our own scripts extrapolate them in plane waves and k-points and interpolate them onto a denser mesh of k-points."], "structure": {"cell": {"a": 4.901}, "sites": [["Sr", "1a", 0, 0, 0], ["Ca", "3c", 0, 0.5, 0.5], ["O", "1b", 0.5, 0.5, 0.5], ["O", "3d", 0.5, 0, 0]], "relaxed_in": "r²SCAN", "starting_structure": "a calculated one from the Materials Project"}, "values": {"band_gap_eV": 6.09, "gap_type": "direct", "valence_top_at": "Γ", "conduction_bottom_at": "Γ", "least_direct_gap_eV": 6.09, "numerical_error_eV": 0.07, "quasiparticle_weight_at_valence_top": 0.77, "quasiparticle_weight_at_conduction_bottom": 0.84, "gap_between_the_same_states_in_r²SCAN_eV": 3.9, "gap_between_the_same_states_with_bare_exchange_eV": 14.1, "band_gap_with_spin_orbit_eV": 6.06, "least_direct_gap_with_spin_orbit_eV": 6.06}, "ground_state": {"method": "r²SCAN", "program": "dft", "energy_above_hull_meV_per_atom": 45, "band_gap_eV": 3.9, "magnetic_order": "none"}, "notes_on_the_results": {"notes": ["On 64 k-points, with the screening and the empty bands cut off at 100 eV, G₀W₀'s gap is an unconverged 5.61 eV. Extrapolating the mesh, from 16 and 64 points, changes that by +0.01 eV. Extrapolating the basis, by runs with harder PAW files and cutoffs of up to 400 eV on a coarser mesh, and by a remainder that is fitted to higher cutoffs in small cells, changes it by +0.47 eV. The numerical error is about ±0.07 eV, mostly from the basis."]}, "run_times": {"this_property": ["G₀W₀@r²SCAN quasiparticle energies with their ground state, 2 runs (8 atoms, 299 bands, 100 eV screening cutoff): 8 s (16 k-points) and 16 s (4×4×4 k-mesh) on 4 vCPUs (AMD EPYC).", "G₀W₀@r²SCAN quasiparticle energies with their ground state, 4 runs (8 atoms, 4 k-points): from 4 s (299 bands, 100 eV screening cutoff) to 40 s (2,170 bands, 400 eV screening cutoff) on 4 vCPUs, summing to 73 s.", "r²SCAN single point with band energies (8 atoms, 5×5×5 k-mesh, bands at 6 k-points): 3 s on 4 vCPUs (AMD EPYC 9R45).", "r²SCAN+SOC single point with band energies (8 atoms, 5×5×5 k-mesh, with a search for the band edges over many further k-points): 6 s on 16 vCPUs (AMD EPYC).", "Together these used 8.3 vCPU-minutes."]}}